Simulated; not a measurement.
{"material": "A free film of monoclinic (P2₁/c) Hf0.5Zr0.5O2 with (010) faces, 6 layers of cations thick, at its crystal's own lattice, with 1 × (HF taken up) on each face of the cell", "series": ["A free film of monoclinic (P2₁/c) Hf0.5Zr0.5O2 with (010) faces, 6 layers of cations thick, at its crystal's own lattice, with both faces ended alike. What changes is the ending.", "A free film of Hf0.5Zr0.5O2 with faces that come from the fluorite cube's {100}, 6 layers of cations thick, at its crystal's own lattice, with 1 × (HF taken up) on each face of the cell. What changes is the phase and its face.", "A free film of a compound in the phase monoclinic (P2₁/c) with (010) faces, 6 layers of cations thick, at its crystal's own lattice, with 1 × (HF taken up) on each face of the cell. What changes is the compound.", "A free film of monoclinic (P2₁/c) Hf0.5Zr0.5O2 with (010) faces, 6 layers of cations thick, at its crystal's own lattice, with n × (HF taken up) on each face of the cell. What changes is the number n."], "method": "Plane-wave PAW DFT in VASP 6.6.1, with static nuclei and a 600 eV cutoff, on a neutral periodic film of Zr6Hf6O24F2H2 with 14 Å of vacuum and a dipole correction. It was cut from the crystal's r²SCAN+rVV10 structure (indexed on a cell of 5.107, 5.209 and 5.268 Å at 90.0°, 99.2° and 90.0°), with a face of 5.107 × 5.268 Å at 80.8°. Hf and Zr fill alternate planes, which cross the film. Energies are on a 2×2 k-mesh that is shifted off Γ. Levels are on a 2×2 one with Γ, which can miss a band's edge, and so are HSE06's energies, as differences from r²SCAN+rVV10's. One-shot HSE06 is HSE06's energy and levels on r²SCAN+rVV10's orbitals, without self-consistency. There is no vibrational energy, substrate or electrode. The learned potential PET-MAD, with an electrostatic term of ours, relaxed 846 arrangements of a face on 1 cut of the crystal, with the inside held, and then 48 whole films. With its steps, r²SCAN+rVV10 relaxed 3 structures, and this is the lowest that keeps the phase. The others ended +0.06 and +0.06 eV from it. No larger cell was searched, and no other phase unless the film fell into it. Every atom was free, with no symmetry. The other functionals' values are single points on that structure and on its crystal's. By our own marks, a film keeps its phase if at most a twentieth of its middle layers' bonds break, as few are new, and as vectors they lie within 0.42 Å of the crystal's on average. A bond that moves by over 1.2 Å counts as broken.", "known_errors": ["We have no measured energy for this sort of ending.", "The crystals' ionisation energies in HSE06, one-shot or self-consistent, against 9 from photoemission on oxides and GaN: 7% off on average (our mark is 10%), and 3 are too large in size; the changes between them are 71% off (mark 50%), and 24 of 27 go the right way. This missed our marks.", "A search with twice the effort, from another seed, found a lower form, by over 0.02 J/m², in 3 of 34 films with an ending or moved ions that keep their phase. The largest gain was 0.09 J/m², or 8% of their mean surface energy.", "The records give the forms so found, but a film with no such start may have missed as much.", "With hydrogen on the faces, the levels depend on which of several nearly tied arrangements is lowest. In 33 of our first 94 watered films with several forms, those within 0.1 eV of each other differed by over 0.5 eV in the vacuum's step, and by up to 1.9 eV, or 30% of an ionisation energy.", "In PBEsol, Quantum ESPRESSO's energies for each area differ from VASP's by 1.1% on average, in 82 of our bare films.", "On average over the 306 of our bare Hf0.5Zr0.5O2 films that had both, one-shot HSE06 differs from self-consistent HSE06 by 0.2% in the energy for each area, +0.05 eV (+0.6%) in the ionisation energy and +0.13 eV (+2.4%) in the gap."], "thickness_at_the_crystal's_density_nm": 1.56, "r²SCAN+rVV10_phase": "Of the 42 bonds that its middle has as cut, it has broken 0, and it has made 0 new. As vectors they lie 0.03 Å from the crystal's. The coordination there is 6.8. So it keeps its phase.", "energies": {"about": "The film's energy over that of its crystal and the gases, for the area of its two faces, so it's their mean. The cell takes up 2 HF, as free molecules at 0 K.", "surface_energy_J_per_m2": {"r²SCAN+rVV10": 0.47, "r²SCAN": 0.306, "PBEsol": 0.312, "LDA": 0.32, "one-shot HSE06": 0.313, "HSE06": 0.31, "spread_as_percent_of_the_main_value": 35}, "the_compound's_usual_phase": "monoclinic (P2₁/c)", "the_film's_energy_over_that_phase's_crystal_and_the_gases_meV_per_cation": {"r²SCAN+rVV10": 129.8, "r²SCAN": 84.7, "PBEsol": 86.2, "LDA": 88.3, "one-shot HSE06": 86.6, "HSE06": 85.7}, "coverage": "3.76 × (HF taken up) per nm²", "energy_of_the_change_from_the_bare_film_eV": {"for": "each (HF taken up)", "r²SCAN+rVV10": -2.019, "r²SCAN": -1.92, "PBEsol": -1.797, "LDA": -2.201, "one-shot HSE06": -1.728, "HSE06": -1.732, "methods_agree_on_the_sign": "yes"}}, "r²SCAN+rVV10_stress": {"about": "The film's stress beyond its crystal's, as the mean of its two faces. It's positive where a face would shrink, and x is along the cell's first axis.", "surface_stress_N_per_m": {"xx": 0.82, "yy": 1.69, "xy": -1.53}}, "levels_eV": {"the_top's_vacuum_over_the_bottom's": {"r²SCAN+rVV10": 0.0, "r²SCAN": 0.0, "PBEsol": 0.01, "LDA": 0.0, "HSE06": -0.01}, "about_the_edges": "Against the vacuum beside each face. The film's own edges are its last filled and first empty levels, wherever in the film they lie. The crystal's edges are those of the bulk, placed by the mean potential at the middle layers' cations, so they leave out surface states and confinement.", "the_film's_own_edges": {"r²SCAN+rVV10": {"top": {"ionisation_energy": 7.87, "electron_affinity": 3.42}, "bottom": {"ionisation_energy": 7.88, "electron_affinity": 3.42}, "gap": 4.46}, "one-shot HSE06": {"top": {"ionisation_energy": 8.63, "electron_affinity": 2.97}, "bottom": {"ionisation_energy": 8.64, "electron_affinity": 2.97}, "gap": 5.67}, "HSE06": {"top": {"ionisation_energy": 8.63, "electron_affinity": 3.07}, "bottom": {"ionisation_energy": 8.64, "electron_affinity": 3.08}, "gap": 5.56}}, "the_crystal's_edges": {"r²SCAN+rVV10": {"top": {"ionisation_energy": 7.84, "electron_affinity": 3.57}, "bottom": {"ionisation_energy": 7.84, "electron_affinity": 3.58}, "gap": 4.27}, "one-shot HSE06": {"top": {"ionisation_energy": 8.57, "electron_affinity": 3.13}, "bottom": {"ionisation_energy": 8.58, "electron_affinity": 3.13}, "gap": 5.45}, "HSE06": {"top": {"ionisation_energy": 8.59, "electron_affinity": 3.24}, "bottom": {"ionisation_energy": 8.6, "electron_affinity": 3.25}, "gap": 5.35}}, "change_in_the_crystal's_ionisation_energy_from_the_bare_film_as_the_faces'_mean": {"r²SCAN+rVV10": -0.32, "one-shot HSE06": -0.32, "HSE06": -0.32, "methods_agree_on_the_sign": "yes"}}, "r²SCAN+rVV10_structure": {"about": "Coordinations are Hoppe's effective ones, with their weighted bond lengths. An anion's charge is Bader's, with its hydrogens'. A face's anions are those down to 1.2 Å under its outer layer of cations.", "space_group_within_0.05_A": "P1", "its_cut_leaves_two_like_faces": true, "the_crystal": {"coordination": 6.7, "bond_A": 2.134, "bader_charge_e": 2.66, "anions": ["4 O on 3 cations at 2.09 Å, -1.31 e", "4 O on 4 cations at 2.20 Å, -1.36 e"]}, "layers_of_cations_from_the_top": {"coordination": [6.2, 6.7, 6.8, 6.8, 6.7, 6.2], "bond_A": [2.11, 2.132, 2.134, 2.135, 2.132, 2.108], "bader_charge_e": [2.66, 2.66, 2.66, 2.66, 2.66, 2.67]}, "spacings_between_them_A": [2.607, 2.612, 2.601, 2.614, 2.605], "their_changes_from_the_crystal's_percent": [0.1, 0.3, -0.1, 0.4, 0.0], "each_face's_anions_and_any_foreign_ones_inside": {"top": ["1 F on 2 cations at 2.11 Å, -0.75 e", "1 O on 2 cations at 2.01 Å, -1.24 e", "1 O on 3 cations at 2.14 Å, -1.31 e", "1 OH on 2 cations at 2.15 Å, -0.68 e"], "bottom": ["1 F on 2 cations at 2.11 Å, -0.75 e", "1 O on 2 cations at 2.01 Å, -1.23 e", "1 O on 3 cations at 2.14 Å, -1.32 e", "1 OH on 2 cations at 2.16 Å, -0.68 e"]}, "cell_A": [[5.107, 0.0, 0.0], [0.842, 5.201, 0.0], [0.0, 0.0, 29.8]], "fractional_positions": {"H": "0.1628 0.2620 0.7645; 0.1569 0.7696 0.2355", "F": "0.5593 0.9654 0.7593; 0.5605 0.4766 0.2409", "O": "0.4394 0.4780 0.7540; 0.0527 0.1438 0.7521; 0.9204 0.8264 0.6951; 0.4471 0.0329 0.6751; 0.4494 0.5410 0.6720; 0.9265 0.3404 0.6606; 0.0750 0.6708 0.6032; 0.5547 0.9880 0.5903; 0.5573 0.4919 0.5852; 0.0791 0.1690 0.5710; 0.9318 0.8404 0.5161; 0.4494 0.5291 0.5011; 0.4505 0.0248 0.4996; 0.9264 0.3427 0.4832; 0.0738 0.6708 0.4283; 0.5574 0.9881 0.4154; 0.5541 0.4924 0.4104; 0.0792 0.1682 0.3963; 0.9321 0.8388 0.3390; 0.4513 0.0355 0.3285; 0.4476 0.5356 0.3256; 0.9178 0.3310 0.3043; 0.0476 0.6526 0.2483; 0.4508 0.9821 0.2463", "Hf": "0.2835 0.7999 0.7227; 0.7323 0.7183 0.6389; 0.2831 0.7986 0.5510; 0.7266 0.7168 0.4637; 0.2771 0.8008 0.3763; 0.6982 0.7352 0.2861", "Zr": "0.6953 0.2375 0.7152; 0.2752 0.3007 0.6240; 0.7271 0.2171 0.5366; 0.2824 0.2986 0.4493; 0.7334 0.2194 0.3613; 0.2855 0.2992 0.2767"}}, "run_times": ["a crystal's r²SCAN+rVV10 relaxation in VASP, with steps from PET-MAD (12 atoms): 255 s on 16 vCPUs (AMD EPYC).", "a search of the faces with the learned potential PET-MAD, 5 runs (36 to 40 atoms): 128 to 451 s each on 16 vCPUs (AMD EPYC, Intel Xeon).", "a film's r²SCAN+rVV10 relaxation in VASP, with steps from PET-MAD, 4 runs (36 to 40 atoms): 516 to 2,190 s each on 16 vCPUs (AMD EPYC).", "relaxations with the learned potential PET-MAD, 3 runs (36 to 40 atoms): 21 to 29 s each on 8 vCPUs (AMD EPYC, Intel Xeon).", "a film's single points in VASP, in r²SCAN+rVV10, r²SCAN, PBEsol and the LDA, with Bader's charges by critic2, 2 runs (36 to 40 atoms): 613 to 885 s each on 16 vCPUs (AMD EPYC, Intel Xeon).", "a film's one-shot HSE06 single point in VASP, after one in r²SCAN+rVV10, 2 runs (36 to 40 atoms): 348 to 365 s each on 16 vCPUs (AMD EPYC).", "a film's HSE06 single point in VASP, after one in r²SCAN+rVV10, 2 runs (36 to 40 atoms): 1,974 to 2,040 s each on 32 vCPUs (AMD EPYC).", "a crystal's single points in VASP, in r²SCAN+rVV10, r²SCAN, PBEsol and the LDA, with Bader's charges by critic2 (12 atoms): 145 s on 8 vCPUs (Intel Xeon).", "a crystal's one-shot HSE06 single point in VASP, after one in r²SCAN+rVV10, 2 runs (12 atoms): 94 to 210 s each on 8 vCPUs (AMD EPYC, Intel Xeon).", "a crystal's HSE06 single point in VASP, after one in r²SCAN+rVV10 (12 atoms): 1,157 s on 16 vCPUs (AMD EPYC).", "a crystal's single points in VASP, in r²SCAN+rVV10, r²SCAN, PBEsol and the LDA, with Bader's charges by critic2 (12 atoms): 322 s on 16 vCPUs (AMD EPYC).", "a crystal's HSE06 single point in VASP, after one in r²SCAN+rVV10 (12 atoms): 929 s on 32 vCPUs (AMD EPYC).", "a molecule's r²SCAN+rVV10 relaxation in VASP, and its single points in the other functionals (2 atoms): 496 s on 16 vCPUs (AMD EPYC)."]}